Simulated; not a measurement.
{"formula": "TlZnRuF6", "space_group": "Imma", "property": "orbital make-up of the electronic states", "method": {"name": "r²SCAN, with Löwdin's projections of the states", "program": "our DFT code", "known_error": "In our tests on 61 crystals, our DFT code and VASP agreed within 0.05 eV on a centre and 1 point on a share nine times in ten, but another choice of orbitals often changes a share by 10 to 60% of itself, and typically moves a centre by 0.1 eV, or by 0.3 for an early metal's d and 0.7 for a metal's p."}, "notes": ["Our DFT code projects the states on free atoms' orbitals, made orthogonal by Löwdin's method, and our own script averages over energy, so counts and shares are approximate.", "A shell's centre is the mean energy of the middle 80% of its filled states, over all its element's atoms, and its marks are the means around their 10% and 90% points. Its count includes its share of the bonds, so a formally empty shell has one too.", "What a shell has below the lowest energy that is counted, as in the 2s bands of N, O and F, is left out, so its count can be short.", "In our tests against measurement (in arXiv:1505.05245 and arXiv:2007.11150), r²SCAN put the d states of Zn and Cd 1.6 to 3.2 eV too high.", "Energies are from the valence-band top, and states are counted down to −12 eV, or −17 for Tl 6s and Zn 3d. A shell may have gaps between its marks, so its centre is a mean and needn't be a level. Weight in a distant band can pull a mark far out, and the centre too.", "The shares of the highest filled and the lowest empty state are means over any states that are degenerate with them. Those within 0.3 eV can differ, since a flatter band nearby can outweigh that state.", "The rest of the states lies in shells that aren't named, such as most elements' outer s, or in no orbital, as between the atoms. Most metals' empty p shells aren't projected on, so their neighbours' counts and shares take in part of that weight.", "These states are calculated without spin–orbit coupling, which would split Tl 6p.", "The remaining notes are on the crystal's structure and ground state.", "The magnetic orders were compared without spin–orbit coupling, which is strong on Ru, and can change which is lowest.", "r²SCAN can choose the wrong magnetic order, or give one to a crystal that really has none."], "caution": "The crystal's structure or ground state is in some doubt; see the notes after the results.", "values": {"filled_shells": {"Tl 6s": {"electrons_per_atom": 1.9, "centre_eV": -4.86, "lower_mark_eV": -6.9, "upper_mark_eV": -3.7}, "Tl 6p": {"electrons_per_atom": 0.3, "centre_eV": -5.42, "lower_mark_eV": -7.1, "upper_mark_eV": -2.1}, "Zn 3d": {"electrons_per_atom": 9.9, "centre_eV": -5.47, "lower_mark_eV": -7.3, "upper_mark_eV": -3.5}, "Ru 4d": {"electrons_per_atom": 6.0, "centre_eV": -2.42, "lower_mark_eV": -7.5, "upper_mark_eV": -0.2}, "F 2p": {"electrons_per_atom": 5.6, "centre_eV": -5.62, "lower_mark_eV": -7.6, "upper_mark_eV": -3.7}}, "shares_within_0.3_eV_of_the_valence_band_top_percent": {"Ru 4d": 79, "F 2p": 18, "Tl 6p": 1, "the rest": 1}, "shares_within_0.3_eV_of_the_conduction_band_bottom_percent": {"Ru 4d": 83, "F 2p": 14, "Tl 6p": 1, "the rest": 1}, "shares_of_the_highest_filled_state_percent": {"Ru 4d": 78, "F 2p": 20, "Tl 6p": 1, "the rest": 1}, "shares_of_the_lowest_empty_state_percent": {"Ru 4d": 82, "F 2p": 13, "Tl 6p": 3, "the rest": 1}}, "structure": {"cell": {"a": 7.236, "b": 7.398, "c": 10.476}, "sites": [["Tl", "4e", 0, 0.25, 0.5914], ["Zn", "4c", 0.25, 0.25, 0.25], ["Ru", "4a", 0, 0, 0], ["F", "4e", 0, 0.25, 0.3222], ["F", "4e", 0, 0.25, 0.9194], ["F", "16j", 0.201, 0.0478, 0.1227]], "relaxed_in": "r²SCAN", "starting_structure": "a calculated one from the Alexandria database"}, "ground_state": {"method": "r²SCAN", "program": "our DFT code", "energy_above_hull_meV_per_atom": 44, "magnetic_order": "antiferromagnetic"}, "notes_on_the_results": {"notes": ["The remaining notes are on the crystal's structure and ground state.", "Without a U, the gap in r²SCAN of a compound with moments on an open d shell can be several times too narrow."]}, "run_times": {"this_property": ["Our DFT code, r²SCAN single point with density of states (18 atoms, 5×5×5 k-mesh, 10×10×10 k-mesh for the density of states, spin-polarised): 2.7 min on 16 vCPUs (Intel Xeon)."]}}